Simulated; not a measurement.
{"material": "perovskite CaTiO₃ with 4 Sr for Ca and 4 Hf for Ti in 8 formula units, with its cations in a quasi-random order, stress-free", "wanted": "its permittivity, soft modes and gap, as a capacitor's dielectric", "series": ["perovskite ATiO₃ with 4 Sr for A and 4 Hf for Ti in 8 formula units, with its cations in a quasi-random order, stress-free: A changes", "perovskite CaTiO₃ with 4 Sr for Ca and 4 M for Ti in 8 formula units, with its cations in a quasi-random order, stress-free: M changes", "perovskite CaTiO₃ with 4 Sr for Ca in 8 formula units, made neutral, with its cations in a quasi-random order, stress-free: what makes it neutral changes", "perovskite CaTiO₃ with n times 1 Sr for Ca and 1 Hf for Ti, with its cations in a quasi-random order, stress-free: the share changes", "perovskite CaTiO₃ with 4 M for Ca and 4 Hf for Ti in 8 formula units, with its cations in a quasi-random order, stress-free: M changes"], "method": "Plane-wave PAW DFT in VASP 6.6.1 (a patched build, r10), at 0 K and without spin, in a neutral periodic cell, Ca₄Sr₄Ti₄Hf₄O₂₄. It has a cutoff of 600 eV, mostly the GW potentials, a correction for Pulay stress, and 8 k-points, moved a quarter of a step off Γ. Its cations' order is the one in that cell whose pair correlations are nearest to a random alloy's. The learned potential PET-MAD searched for distortions from 34 shaken starts, and PBEsol relaxed its lowest 3 minima and went on from the lowest. As the cell repeats, its added Sr and Hf atoms form an endless network of sites under 4 Å apart. Each functional relaxed the atoms and the lattice itself, and went on downhill wherever a vibration at Γ was unstable, alone or with a strain, whose stiffness was taken from the learned potential. So only distortions with this cell's period were tried. Force constants are by central differences: along all 117 directions in PBEsol, and along the soft and polar ones (20 in r²SCAN+rVV10 and 20 in the LDA) in the others, with PBEsol's between the rest. Optical permittivities and Born charges are by perturbation theory, which VASP doesn't have for meta-GGAs. So each permittivity that is labelled r²SCAN+rVV10 has that functional's structure and forces, but PBEsol's optical part and Born charges on that structure. For fields of 1 MV/cm, the atoms are relaxed at fixed strain under the field's forces on their zero-field Born charges, with the symmetry that the field leaves. Gaps are on a finer mesh through Γ. A hybrid's is for the r²SCAN+rVV10 structure, as PBEsol's gap there plus the hybrid's change from it on a coarse mesh. The dielectric-dependent hybrid is PBE0 with its share of exact exchange set to 1 over PBEsol's mean optical permittivity there.", "definitions": "Permittivities are relative and at fixed strain, for one domain with classical ions at 0 K, and have no part from moving walls, hopping defects or carriers. a, b and c are the conventional axes of the ideal perovskite structure, as this cell deforms them. Where it shears them, values along a, b and c are along the three perpendicular directions that lie nearest to them. A mean is a third of the trace. A numerical range is for every force constant being 0.1 eV/Å² stiffer or softer, and a permittivity is given as over a value where a direction that carries a dipole is too flat to resolve. The permittivity between two fields is the change in electric displacement over the change in field, each applied to the relaxed cell. An axis's soft mode is the lowest transverse vibration that gives at least a tenth of the ions' permittivity along it, or else the one that gives most. Where several give about a tenth, a slight change in the forces can change which that is. A negative frequency is an imaginary one. A polar distortion is one that allows a polarisation which the ions on their ideal sites wouldn't, and may be only a dopant's off-centring. Shifts are from the nearest ideal sites, less the anions' mean shift. Their polarisation has no part from the electrons, and includes that of the atoms that move around a dopant or vacancy, which isn't ferroelectricity. Space groups hold within 0.012 Å, and coordinations are Hoppe's effective ones. A cell's framework is the bonds of the cations on Ti's sites, up to 1.3 times each one's mean length. The cell counts as its phase while it keeps most of the ideal framework's bonds, gains few others, and keeps roughly its shape, so it may be tilted, distorted, or rebuilt around a dopant.", "known_errors": ["Against measurements, where the first method is judged by marks that were set beforehand. In these checks alone, a cell with any polar distortion counts as having a 1/ε of 0, since none of the measured crystals is ferroelectric.", "1/ε of titanates and KTaO₃ at room temperature, in r²SCAN+rVV10, PBEsol and the LDA: 5 values are off by a mean 46%, 61% and 32%, or with signs −43%, −61% and −12% (mark 20%). That misses. Scored again afterwards, with each polar cell's own permittivity: 5 values are off by a mean 36%, 42% and 32%, or with signs −33%, −41% and −12%.", "1/ε of rutile, titanates and BaZrO₃ under 50 K, in r²SCAN+rVV10, PBEsol and the LDA: 6 values are off by a mean 32%, 49% and 31%, or with signs −27%, −49% and −2.7% (mark 20%). That misses.", "1/ε between undoped oxides or their axes, in r²SCAN+rVV10, PBEsol and the LDA: 20 changes are off by 23%, 24% and 26% of their mean size (mark 50%); the sign is right in 20, 20 and 20 of 20 (mark 80%). That passes. Scored again afterwards, with each polar cell's own permittivity: 20 changes are off by 24%, 26% and 26% of their mean size; the sign is right in 20, 19 and 20 of 20.", "1/ε with doping or alloying, in rutile, perovskites and MgO, where Al in rutile has only a sign, in r²SCAN+rVV10, PBEsol and the LDA: 7 changes are off by 132%, 122% and 136% of their mean size (mark 50%); the sign is right in 8, 5 and 7 of 10 (mark 80%). That misses. Scored again afterwards, with each polar cell's own permittivity: 7 changes are off by 62%, 72% and 63% of their mean size; the sign is right in 8, 6 and 7 of 10.", "Whether a crystal, alloy or strained film is ferroelectric when cold, in r²SCAN+rVV10, PBEsol and the LDA: it's right in 17, 15 and 17 of 19 (mark 80%). That passes.", "SrTiO₃'s permittivity between ±1 MV/cm at room temperature, from a fit that is probably extrapolated, and which of two directions in rutile a field lowers more, in r²SCAN+rVV10, PBEsol and the LDA: 1 value is off by 39%, 54% and 17%, or with signs 39%, 54% and 17% (mark 30%); the sign is right in 1, 1 and 1 of 1 (mark 100%). That misses.", "Undoped oxides' soft modes at room temperature, in r²SCAN+rVV10, PBEsol and the LDA: 11 values are off by a mean 17%, 27% and 15%, or with signs −14%, −27% and −9% (mark 15%). That misses.", "Undoped oxides' lattice constants at room temperature, in r²SCAN+rVV10, PBEsol and the LDA: 12 values are off by a mean 0.2%, 0.3% and 1.2%, or with signs −0.2%, −0.3% and −1.2% (mark 0.5%). That passes.", "Undoped oxides' optical permittivity, which for the first method is PBEsol's on its structure, in r²SCAN+rVV10, PBEsol and the LDA: 7 values are off by a mean 15%, 16% and 15%, or with signs 15%, 16% and 15% (mark 10%). That misses.", "Undoped oxides' gaps, mostly optical ones, in HSE06, the dielectric-dependent hybrid, r²SCAN+rVV10, PBEsol and the LDA: 18 values are off by a mean 8%, 6%, 29%, 42% and 40%, or with signs −2.6%, 3.0%, −29%, −42% and −40% (mark 10%); 11 changes are off by 38%, 20%, 38%, 48% and 43% of their mean size (mark 50%); the sign is right in 10, 11, 10, 9 and 10 of 11 (mark 80%). That passes.", "Undoped CaTiO₃'s permittivity in r²SCAN+rVV10 is about 290 to 590 along its axes, against a measured 170 at room temperature (quoted by Železný and others).", "A ferroelectric cell's permittivity is that of one frozen domain. So a dopant or strain that makes it more polar can lower it here, and yet raise it at room temperature, by bringing the Curie point nearer. No such permittivity has a check against measurements.", "A finer k-mesh moved a soft mode's force constant by up to 0.1 eV/Å² in rutile, anatase and SrTiO₃, which is about 3% of a permittivity of 100, and 30% of one of 1,000. Equivalent axes can differ by as much. Four cases were repeated whole on finer meshes, which moved their gaps by under 1%.", "In the first 63 repeats in Quantum ESPRESSO, with other potentials, PBEsol's 1/ε differed by a median 3%. Soft crystals differed more: KTaO₃'s permittivity was about 330 here and 2,500 there, and BaO's 109 and 75.", "A doped cell is one arrangement, and not an average over them. So the arrangement, and the cell's shape, can decide the sign of a change, and of a trend with the share.", "The learned potential slightly favours polar forms. Of the first 135 cells that were searched again from another seed, two ended lower, by 1 and 4 meV per formula unit. "], "doubts": ["Some of these results are doubtful; see the notes after them."], "static_permittivity_along_a_b_c": {"r²SCAN+rVV10": [33.6, 55.3, 109], "PBEsol": [32.7, 50.0, 144], "LDA": [31.2, 50.2, 78.1]}, "optical_permittivity_along_a_b_c": {"PBEsol on the r²SCAN+rVV10 structure": [4.95, 5.06, 5.13], "PBEsol": [4.93, 5.03, 5.11], "LDA": [4.99, 5.1, 5.16]}, "along c (the most polarisable axis in PBEsol)": {"static_permittivity's_numerical_range": {"r²SCAN+rVV10": [99.8, 122], "PBEsol": [126, 167], "LDA": [73.2, 84.3]}, "permittivity_between_fields_of_±1_MV_per_cm": {"r²SCAN+rVV10": 77.6, "PBEsol": 83.4, "LDA": 69.2}, "polarisation_gained_in_each_field_uC_per_cm2": {"r²SCAN+rVV10": [7.14, 6.42], "PBEsol": [7.54, 7.04], "LDA": [6.15, 5.92]}, "energy_stored_in_each_field_J_per_cm3": {"r²SCAN+rVV10": [3.04, 2.82], "PBEsol": [3.14, 2.91], "LDA": [2.89, 2.76]}}, "soft_mode_along_a_b_c_per_cm": {"r²SCAN+rVV10": [213, 67, 71], "PBEsol": [178, 72, 65], "LDA": [211, 73, 86]}, "its_share_of_the_ions'_permittivity": {"r²SCAN+rVV10": [0.09, 0.28, 0.11], "PBEsol": [0.06, 0.21, 0.32], "LDA": [0.07, 0.26, 0.31]}, "the_cell's_lowest_and_highest_optical_vibration_per_cm": {"PBEsol": [65, 826]}, "gap_eV": {"r²SCAN+rVV10": 3.09, "PBEsol": 2.72, "LDA": 2.69, "HSE06": 4.26, "dielectric-dependent hybrid": 4.52}, "dielectric-dependent_hybrid's_share_of_exact_exchange": 0.198, "space_group": {"r²SCAN+rVV10": "P1, with a polar distortion", "PBEsol": "P1, with a polar distortion", "LDA": "P1, with a polar distortion"}, "a_b_c_A": {"r²SCAN+rVV10": [3.983, 3.95, 3.933], "PBEsol": [3.982, 3.948, 3.926], "LDA": [3.941, 3.91, 3.892]}, "angles_deg": {"r²SCAN+rVV10": [89.9, 90.0, 90.1], "PBEsol": [89.9, 90.1, 90.1], "LDA": [89.9, 90.1, 90.1]}, "volume_per_formula_unit_A3": {"r²SCAN+rVV10": 61.86, "PBEsol": 61.73, "LDA": 59.96}, "mean_polar_shift_of_Ti_along_a_b_c_A": {"r²SCAN+rVV10": [-0.156, 0.064, 0.014], "PBEsol": [-0.165, 0.076, 0.017], "LDA": [-0.156, 0.068, 0.016]}, "mean_angle_at_the_anions_that_join_octahedra_deg": {"r²SCAN+rVV10": 155.9, "PBEsol": 155.2, "LDA": 154.7}, "what_explains_them_in_r²SCAN+rVV10": {"by_element": {"Ca": {"mean_bond_A": 2.469, "shortest_bond_A": 2.302, "coordination": 6.8, "largest_shift_A": 0.53, "mean_PBEsol_born_charge_along_a_b_c_e": [2.42, 2.55, 2.56]}, "Sr": {"mean_bond_A": 2.681, "shortest_bond_A": 2.446, "coordination": 9.4, "largest_shift_A": 0.22, "mean_PBEsol_born_charge_along_a_b_c_e": [2.65, 2.49, 2.46]}, "Ti": {"mean_bond_A": 1.946, "shortest_bond_A": 1.814, "coordination": 5.4, "largest_shift_A": 0.2, "mean_PBEsol_born_charge_along_a_b_c_e": [5.52, 5.94, 6.29]}, "Hf": {"mean_bond_A": 2.061, "shortest_bond_A": 2.004, "coordination": 5.9, "largest_shift_A": 0.11, "mean_PBEsol_born_charge_along_a_b_c_e": [5.83, 5.95, 5.93]}, "O": {"largest_shift_A": 0.62, "mean_PBEsol_born_charge_along_a_b_c_e": [-2.74, -2.82, -2.87]}}, "framework's_bonds": {"ideal": 48, "lost": 0, "new": 0}, "valence_edge": {"over_the_mean_potential_at_the_oxygen_cores_eV": 121.79, "elements'_shares": {"O": 0.97}}, "conduction_edge": {"over_the_mean_potential_at_the_oxygen_cores_eV": 124.87, "elements'_shares": {"Ti": 0.84, "Hf": 0.07, "O": 0.06}}}, "changes": {"from": "perovskite CaTiO₃, stress-free", "1000 over the mean static permittivity": {"r²SCAN+rVV10": 13.1, "PBEsol": 13.1, "LDA": 13.6, "methods_agree_on_the_sign": "yes", "note": "In PBEsol this change is only an estimate, since a direction in the cell that it's compared with is too flat to resolve. With a force constant of 0.02 eV/Å² there, 1000 over that cell's permittivity is 0.2, but it could be from 0 to 0.9."}, "the permittivity between fields of ±1 MV/cm along the most polarisable axis": {"r²SCAN+rVV10": -113.4, "PBEsol": -124.6, "LDA": -79.8, "methods_agree_on_the_sign": "yes"}, "the gap, in eV": {"r²SCAN+rVV10": 0.25, "PBEsol": 0.29, "LDA": 0.27, "HSE06": 0.29, "dielectric-dependent hybrid": 0.66, "methods_agree_on_the_sign": "yes"}}, "r²SCAN+rVV10_structure": {"cell_A": [[7.965, -0.005, -0.003], [-0.005, 7.899, 0.004], [-0.003, 0.004, 7.865]], "fractional_positions": {"Ca": "0.0157 0.0323 0.0015; 0.0130 0.0108 0.4970; 0.9563 0.4954 0.0012; 0.4406 0.0060 0.5034", "Sr": "0.9915 0.4976 0.4987; 0.5085 0.0039 0.0004; 0.4899 0.4926 0.9967; 0.4793 0.5009 0.5021", "Ti": "0.2347 0.2556 0.2446; 0.2436 0.2614 0.7534; 0.2349 0.7582 0.7537; 0.7355 0.2461 0.2559", "Hf": "0.2464 0.7490 0.2442; 0.7473 0.2436 0.7447; 0.7528 0.7576 0.2527; 0.7478 0.7560 0.7455", "O": "0.2784 0.2270 0.0004; 0.0112 0.2878 0.2149; 0.2083 0.0064 0.2633; 0.2260 0.2540 0.5004; 0.0097 0.2833 0.7860; 0.2059 0.9955 0.7363; 0.2980 0.7663 0.9904; 0.0026 0.7003 0.2038; 0.2944 0.4898 0.2435; 0.2169 0.7376 0.5063; 0.0119 0.7031 0.7930; 0.2855 0.4916 0.7561; 0.7268 0.2872 0.0071; 0.5089 0.2083 0.2805; 0.7954 0.0094 0.2024; 0.8011 0.2112 0.4920; 0.4945 0.2080 0.7224; 0.7983 0.9999 0.8065; 0.7122 0.7065 0.0000; 0.5019 0.7936 0.2949; 0.7261 0.4907 0.2919; 0.8230 0.7884 0.5001; 0.4981 0.7895 0.7056; 0.7268 0.4981 0.7066"}}, "notes_on_the_results": {"doubts": ["In r²SCAN+rVV10, PBEsol and the LDA the cell is polar, so its permittivity may be a frozen ferroelectric's, and far from that at room temperature."]}, "run_times": ["a search with the learned potential PET-MAD, 3 runs (20 to 40 atoms): 61 to 224 s each on 16 vCPUs (AMD EPYC).", "PBEsol relaxation in VASP, 4 runs (40 atoms): 429 to 601 s each on 32 vCPUs (AMD EPYC).", "PBEsol forces on displaced atoms in VASP, 13 runs (40 atoms): 1,426 to 2,881 s each on 32 vCPUs (AMD EPYC, Intel Xeon).", "r²SCAN+rVV10 relaxation in VASP (40 atoms): 939 s on 32 vCPUs (AMD EPYC).", "PBEsol permittivity and Born charges by perturbation theory in VASP, 2 runs (40 atoms): 1,200 to 2,066 s each on 32 vCPUs (AMD EPYC).", "r²SCAN+rVV10 forces on displaced atoms in VASP, 8 runs (40 atoms): 850 to 1,300 s each on 32 vCPUs (AMD EPYC).", "r²SCAN+rVV10 relaxation under constant forces in VASP, 4 runs (40 atoms): 959 to 1,819 s each on 32 vCPUs (AMD EPYC, Intel Xeon).", "r²SCAN+rVV10 levels on a fine mesh in VASP (40 atoms): 1,097 s on 32 vCPUs (AMD EPYC).", "PBEsol relaxation under constant forces in VASP, 2 runs (40 atoms): 449 to 835 s each on 32 vCPUs (AMD EPYC, Intel Xeon).", "PBEsol levels on a fine mesh in VASP, 2 runs (40 atoms): 736 to 752 s each on 32 vCPUs (AMD EPYC).", "LDA relaxation in VASP (40 atoms): 423 s on 32 vCPUs (Intel Xeon).", "LDA forces on displaced atoms in VASP, 3 runs (40 atoms): 337 to 1,624 s each on 32 vCPUs (AMD EPYC, Intel Xeon).", "LDA permittivity and Born charges by perturbation theory in VASP (40 atoms): 1,410 s on 32 vCPUs (Intel Xeon).", "LDA relaxation under constant forces in VASP, 2 runs (40 atoms): 520 to 544 s each on 32 vCPUs (AMD EPYC).", "LDA levels on a fine mesh in VASP (40 atoms): 378 s on 32 vCPUs (Intel Xeon).", "HSE06 single point in VASP, 3 runs (20 to 40 atoms): 455 to 1,616 s each on 32 vCPUs (AMD EPYC, Intel Xeon).", "dielectric-dependent hybrid single point in VASP (40 atoms): 1,290 s on 32 vCPUs (AMD EPYC).", "PBEsol relaxation in VASP, 4 runs (20 atoms): 103 to 195 s each on 16 vCPUs (Intel Xeon).", "PBEsol forces on displaced atoms in VASP, 4 runs (20 atoms): 451 to 791 s each on 16 vCPUs (AMD EPYC, Intel Xeon).", "r²SCAN+rVV10 relaxation in VASP, 2 runs (20 atoms): 630 to 967 s each on 16 vCPUs (AMD EPYC).", "PBEsol permittivity and Born charges by perturbation theory in VASP, 2 runs (20 atoms): 544 to 872 s each on 16 vCPUs (AMD EPYC).", "r²SCAN+rVV10 forces on displaced atoms in VASP, 5 runs (20 atoms): 498 to 1,066 s each on 16 vCPUs (AMD EPYC, Intel Xeon).", "LDA relaxation in VASP, 2 runs (20 atoms): 141 to 301 s each on 16 vCPUs (AMD EPYC).", "LDA forces on displaced atoms in VASP, 5 runs (20 atoms): 120 to 623 s each on 16 vCPUs (AMD EPYC).", "PBEsol levels on a fine mesh in VASP, 2 runs (20 atoms): 107 to 229 s each on 16 vCPUs (AMD EPYC, Intel Xeon)."]}